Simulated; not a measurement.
{"formula": "ZrNiP", "space_group": "P-6m2", "property": "relaxed structure and formation energy", "method": {"name": "r²SCAN", "program": "dft", "known_error": "On compounds other than oxides and halides in our tests, it missed measured formation enthalpies by 0.06 eV per atom and volumes by 1.6% on average. Its competing phases and elements may have used any of our builds. Put on one zero, their energies agreed within 0.13 meV per atom in nine of ten, but about one magnetic run in fifty ended in another state."}, "notes": ["A learned potential took the relaxation's first steps, and DFT finished it. No distortion of lower symmetry was looked for, except any that an order of spins or orbitals brings, so the crystal may be unstable against one.", "The hull is built from a list of measured and predicted phases of these elements, in the same method. Most of those were relaxed by a learned potential and then loosely by DFT, which in a few left the potential's cell as it was.", "In our tests the cohesive energies of 22 transition metals missed by 0.4 eV per atom on average, and a compound carries its elements' errors in proportion.", "The states at the Fermi level are averaged over about 0.1 eV.", "The formation energy is relative to ω-Zr (lower in r²SCAN than its usual form), ferromagnetic fcc Ni and black P (measured enthalpies usually start from red P or else from white P, which lies higher)."], "structure": {"cell": {"a": 3.74, "c": 3.646}, "sites": [["Zr", "1a", 0, 0, 0], ["Ni", "1d", "1/3", "2/3", 0.5], ["P", "1f", "2/3", "1/3", 0.5]], "relaxed_in": "r²SCAN", "before_relaxation": {"source": "a calculated one from the Alexandria database", "space_group": "P-6m2", "cell": {"a": 3.773, "c": 3.639}, "sites": [["Zr", "1a", 0, 0, 0], ["Ni", "1d", "1/3", "2/3", 0.5], ["P", "1f", "2/3", "1/3", 0.5]]}}, "values": {"formation_energy_eV_per_atom": -1.251, "energy_above_hull_meV_per_atom": 0, "cohesive_energy_eV_per_atom": 5.83, "band_gap_eV": 0.0, "states_at_fermi_level_per_eV_per_atom": 0.6, "unenhanced_sommerfeld_coefficient_mJ_per_K2_per_mol_of_atoms": 1.41, "density_g_per_cm3": 6.8, "volume_Å3_per_atom": 14.73, "magnetic_order": "none", "dimensions_of_bonding": 3, "is_polar": false, "nearest_neighbours_Å": {"Ni–P": 2.16, "Zr–Ni": 2.83}, "neighbours": {"Zr": "6 Ni at 2.83 Å and 6 P at 2.83 Å [ZrP₆ trigonal prism]", "Ni": "3 P at 2.16 Å and 6 Zr at 2.83 Å [NiP₃ trigonal plane]", "P": "3 Ni at 2.16 Å and 6 Zr at 2.83 Å"}, "shortest_distances_of_other_pairs_Å": {"Zr–Zr": 3.65, "Ni–Ni": 3.65}, "lowest_mixture_of_other_formulas": [{"formula": "Zr2NiP2", "space_group": "P6_3/mmc", "share_of_atoms": 0.625, "formation_energy_eV_per_atom": -1.42, "structure_is_from": "the Materials Project"}, {"formula": "Zr3Ni7P4", "space_group": "C2/m", "share_of_atoms": 0.292, "formation_energy_eV_per_atom": -0.968, "structure_is_by_analogy": true}, {"formula": "ZrNi3", "space_group": "P6_3/mmc", "share_of_atoms": 0.083, "formation_energy_eV_per_atom": -0.441, "structure_is_from": "the Materials Project"}], "energy_above_that_mixture_meV_per_atom": -45}, "notes_on_the_results": {"notes": ["Through its 6 P, Zr shares faces with 2 Zr, edges with 6 Zr and 6 Ni, and corners with 12 Zr (Zr–P–Zr 135°) and 6 Ni. Through its 3 P, Ni shares edges with 6 Zr, and corners with 6 Zr and 6 Ni (Ni–P–Ni 120°).", "Another structure of this formula, one from our own calculations in space group P6_3/mmc, lies 2 meV per atom below the crystal, which counts as a tie, and has nearly the same volume.", "The relaxed crystal is itself among the listed phases, one from Alexandria.", "No lower state came from starting with parallel or opposed spins."]}, "run_times": {"relaxation_and_ground_state": ["The learned potential PET-OMat, first guess at the structure, which DFT may not use (3 atoms): 8 s on 4 vCPUs (Intel Xeon).", "r²SCAN single point, 8 runs: from 6 s (3 atoms, 252 k-points, spin-polarised) to 26 s (6 atoms, 500 k-points, spin-polarised, light settings) on 4 vCPUs (AMD EPYC), summing to 1.8 min.", "r²SCAN relaxation (3 atoms, 10×10×10 k-mesh, 5 steps): 12 s on 4 vCPUs (AMD EPYC).", "r²SCAN relaxation (3 atoms, 18×18×18 k-mesh, 5 steps): 16 s on 16 vCPUs (AMD EPYC).", "r²SCAN single point with band energies (3 atoms, 11×11×11 k-mesh, bands at 360 k-points): 11 s on 4 vCPUs (AMD EPYC).", "Together these used 14 vCPU-minutes."]}}